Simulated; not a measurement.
{"formula": "K3Sm2SbTe6", "space_group": "C2/m", "property": "refractive index and optical absorption", "method": {"name": "r²SCAN+rVV10 by independent particles, moved to HSE06's gap, without excitons, local fields, phonons or spin–orbit coupling", "program": "our DFT code", "known_error": "We have no test with 4f electrons held in the core, and in our tests on 54 other crystals with direct gaps over 1.2 eV, it missed the refractive index measured below the gap by 3% on average."}, "notes": ["If p, d or f levels of Sb and Te form a band edge, spin–orbit coupling mixes them, which can shrink the spread between polarisations. The 4f electrons of Sm are held in the core, so every transition from or to them is missing, and the real crystal can absorb light below these onsets.", "The onsets share the error of HSE06's gap. In our tests on six semiconductors with 4f electrons in the core, HSE06's gap was narrower than the measured one, mostly an edge of absorption, by 0.35 eV on average and by up to 0.6.", "Coordinates of k are in the reciprocal axes of the conventional cell.", "The remaining notes are on the crystal's structure and ground state.", "Sm is calculated as trivalent, with its 4f electrons held in the core, so their moment and levels are left out. Its PAW file is pslibrary's, regenerated with an added f projector that was set by agreement with VASP.", "Sm's empty 4f level may really lie below the conduction band, and narrow the gap.", "The gap in r²SCAN+rVV10 is usually too narrow, unless a real 4f level lies inside it.", "With spin–orbit coupling a gap in r²SCAN+rVV10 is usually too narrow, so it needn't be nearer the real one than the gap without.", "The ground state's values with spin–orbit coupling are our DFT code's without it, plus the changes that VASP finds in r²SCAN, since our DFT code can't add it with our PAW files that hold 4f electrons in the core."], "caution": "Some of these results are doubtful; see the notes after them.", "values": {"refractive_index_at_long_wavelengths": 2.79, "electronic_permittivity": 7.8, "refractive_index_at_589_nm": 3.35, "refractive_index_at_589_nm_by_polarisation": {"perpendicular to the ab plane": 2.92, "along a": 3.54, "along b": 3.54}, "birefringence_at_long_wavelengths": 0.286, "birefringence_at_589_nm": 0.625, "abbe_number": null, "onset_of_direct_absorption_at_1_per_μm_eV": 2.5, "onset_above_band_gap_eV": 0.12, "onset_of_direct_absorption_at_10_per_μm_eV": 2.54, "direct_absorption_at_589_nm_per_μm": 0, "efficiency_of_an_ideal_solar_cell_0.5_μm_thick_by_direct_absorption_percent": 11.7}, "structure": {"cell": {"a": 7.831, "b": 13.562, "c": 8.501, "beta": 107.89}, "sites": [["K", "2a", 0, 0, 0], ["K", "4g", 0, 0.3323, 0], ["Sm", "4h", 0, 0.1665, 0.5], ["Sb", "2d", 0, 0.5, 0.5], ["Te", "4i", 0.2435, 0, 0.7128], ["Te", "8j", 0.2347, 0.3361, 0.7126]], "relaxed_in": "r²SCAN+rVV10", "starting_structure": "a calculated one from the Alexandria database"}, "ground_state": {"method": "r²SCAN+rVV10", "program": "our DFT code", "energy_above_hull_meV_per_atom": 5, "magnetic_order_without_4f_moments": "none"}, "notes_on_the_results": {"notes": ["Every transition is moved up by 0.35 eV, which makes the least direct gap 2.50 eV, as in HSE06. The band gap in HSE06 is 2.38 eV, and without phonons nothing is absorbed between the two.", "The transition across r²SCAN+rVV10's least direct gap, at a point near k = (0, 0.51, 0), is allowed: its Kane energy 2|p|²/m is 1.81 eV, as a mean over polarisations.", "Some polarisation reaches 1 per μm at 2.50 eV, and at 2.76 eV all of them do, a spread of 0.26 eV. The first polarisation lies along b and the last perpendicular to the ab plane, 90° apart.", "Up to 10 eV, the mean ε₂, smoothed by 0.1 eV, has peaks of 11 at 2.8 eV, 15 at 3.5 eV, 8.1 at 5.3 eV and 6.9 at 6.6 eV.", "The mean index rises by 1.4972 from 656 to 486 nm, for an Abbe number of 1.6, which doesn't count, since the crystal absorbs at or near those wavelengths.", "Sunlight (AM1.5G) offers 7.8 mA/cm² above the band gap of 2.38 eV, of which a film 500 nm thick on a mirror, with no reflection at its front, absorbs 6.1 by direct transitions. With only the radiative loss of a perfect absorber with that gap, a film's efficiency would be 11.7%.", "Spin–orbit coupling, which is left out, narrows the least direct gap by an estimated 0.18 eV, and may move the onsets by as much.", "The remaining notes are on the crystal's structure and ground state.", "The ground state's band edges weren't searched for again with spin–orbit coupling, so its gap with that may be too wide."]}, "run_times": {"this_property": ["Our DFT code, HSE06 single point with band energies (12 atoms, 3×3×3 k-mesh, bands at 9 k-points): 5.0 min on 16 vCPUs (Intel Xeon).", "Our DFT code, r²SCAN+rVV10 single point with independent-particle optics (12 atoms, 36 k-points, 163 bands, k·p interpolation between the k-points): 2.3 min on 4 vCPUs (Intel Xeon).", "Our DFT code, r²SCAN+rVV10 single point with independent-particle optics (12 atoms, 36 k-points, 1 k-point for the optics, 35 empty bands): 63 s on 4 vCPUs (Intel Xeon).", "Together these used 92 vCPU-minutes."]}}